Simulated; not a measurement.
{"formula": "Na4B2O5", "space_group": "C2/c", "property": "vacancy", "of": {"defect": "O vacancy", "site": ["O", "4e", 0, 0.4279, 0.25], "charge": 0}, "method": {"name": "r²SCAN supercell, relaxed in a fixed cell", "program": "dft", "known_error": "In 25 pure metals the vacancy's energy was 0.3 eV from the measured one on average and up to 1.1 eV off, and O's in twelve oxides 0.8 eV and up to 1.9; no alloy or metallic compound was checked, and of magnetic compounds only two oxides, whose O vacancies were 0.3 and 0.9 eV too high."}, "notes": ["It is in a supercell of 88 atoms that repeats every 10.1 Å.", "In the compound the chemical potential of O is at most its element's, and wherever it is lower, the vacancy costs less by as much.", "Only the neutral defect was calculated, though in a crystal with a gap a charged one may cost less.", "An element's sites are numbered in the order in which the structure lists them.", "The remaining notes are on the crystal's structure and ground state.", "The gap in r²SCAN is typically 20 to 30% too narrow, by our tests."], "structure": {"cell": {"a": 10.605, "b": 7.965, "c": 6.213, "beta": 110.46}, "sites": [["Na", "8f", 0.133, 0.0368, 0.4226], ["Na", "8f", 0.1417, 0.3267, 0.7734], ["B", "8f", 0.0914, 0.3377, 0.1669], ["O", "4e", 0, 0.4279, 0.25], ["O", "8f", 0.0452, 0.197, 0.0397], ["O", "8f", 0.2167, 0.4021, 0.2152]], "relaxed_in": "r²SCAN", "starting_structure": "a measured one from the Crystallography Open Database"}, "values": {"formation_energy_with_its_atom_put_in_its_element_eV": 6.1, "the_same_with_no_atom_moved_eV": 6.85, "element_as": "O₂ molecules", "change_of_net_moment_muB": 0.0}, "ground_state": {"method": "r²SCAN", "program": "dft", "energy_above_hull_meV_per_atom": 0, "magnetic_order": "none"}, "notes_on_the_results": {"notes": ["Of the sites that DFT relaxed, the cheapest is O1.", "Relaxing moves the nearest atoms: 2 B by 0.20 Å inwards. The distances that shorten by 0.4 Å or more, to under 3.6 Å, are 1 B–B from 2.49 to 1.87 Å and 2 B–O from 3.63 to 2.98 Å.", "The crystal's gap in r²SCAN is 4.55 eV, and the vacancy leaves 2.0 electrons in it, about 1.4 eV above the valence band.", "A learned potential (PET-OMat) gave DFT its first guesses, and found no other low minimum by pushing the atoms around this vacancy. From the undistorted crystal, DFT reached the same energy. Also relaxed: O2, 0.43 eV higher (its largest move is B's 0.13 Å and its highest filled level lies about 2.2 eV above the valence band); O3, 0.46 eV higher (its largest move is O's 0.15 Å and its highest filled level lies about 2.1 eV above the valence band)."]}, "run_times": {"this_property": ["The learned potential PET-OMat, relaxations of a supercell with a vacancy (87 atoms, 3 defect positions): 95 s on 16 vCPUs (Intel Xeon).", "r²SCAN relaxation in a fixed cell, 5 runs (8 k-points): from 21 s (87 atoms, 5 steps) to 60 s (87 atoms, 7 steps) on 16 vCPUs (Intel Xeon), summing to 2.9 min.", "r²SCAN single point, 12 runs (87 atoms): from 16 s (8 k-points, spin-polarised) to 53 s (18 k-points) on 16 vCPUs (Intel Xeon), summing to 6.8 min.", "r²SCAN single point, 2 runs (22 atoms): 14 s (72 k-points) and 15 s (32 k-points) on 4 vCPUs (Intel Xeon).", "Together these used 3.0 vCPU-hours.", "Its runs, timed or not, include those on the perfect crystal, but not any shared ones behind its element's energy."]}}